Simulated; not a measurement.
{"formula": "Y4MgRh5", "space_group": "P4/mmm", "property": "electric field gradients and quadrupole couplings", "method": {"name": "r²SCAN", "program": "dft", "known_error": "In our tests on 74 crystals, 83 quadrupole couplings of various elements lay typically 10% from the measured ones, and within 25% four times in five, though small ones can be far off."}, "notes": ["The gradients are for atoms at rest. Vzz is the tensor's principal value of largest size. A coupling is the size of eQVzz/h, for the isotope's tabulated quadrupole moment Q (Stone, IAEA, INDC(NDS)-0833, 2021). A site's number counts its element's sites in the structure's order."], "caution": "Some of these results are doubtful; see the notes after them.", "values": {"sites": {"Y1": {"Vzz_1e21_V_per_m2": -0.58, "asymmetry": 0.0}, "Y2": {"Vzz_1e21_V_per_m2": -0.88, "asymmetry": 0.0}, "Mg": {"Vzz_1e21_V_per_m2": 0.13, "asymmetry": 0.0, "Vzz_axis": "along c (towards a neighbouring Y)", "isotope": "25Mg", "quadrupole_coupling_size_MHz": 0.623, "highest_NQR_line_MHz": 0.187}, "Rh1": {"Vzz_1e21_V_per_m2": 1.06, "asymmetry": 0.0}, "Rh2": {"Vzz_1e21_V_per_m2": -1.38, "asymmetry": 0.0}, "Rh3": {"Vzz_1e21_V_per_m2": 0.52, "asymmetry": 0.0}}}, "structure": {"cell": {"a": 3.372, "c": 16.635}, "sites": [["Y", "2g", 0, 0, 0.1878], ["Y", "2g", 0, 0, 0.396], ["Mg", "1a", 0, 0, 0], ["Rh", "1d", 0.5, 0.5, 0.5], ["Rh", "2h", 0.5, 0.5, 0.0881], ["Rh", "2h", 0.5, 0.5, 0.2936]], "relaxed_in": "r²SCAN", "starting_structure": "a calculated one from the Alexandria database"}, "ground_state": {"method": "r²SCAN", "program": "dft", "energy_above_hull_meV_per_atom": 15, "magnetic_order": "none"}, "notes_on_the_results": {"notes": ["At Mg, a coarser mesh of k-points changes the gradient by 9%.", "At Y1, Y2, Rh1, Rh2 and Rh3, a coarser mesh of k-points may change the gradient by up to a quarter, or by 0.04 × 10²¹ V/m² where it is small."]}, "run_times": {"this_property": ["r²SCAN single point with electric field gradients (10 atoms, 2,166 k-points): 29 s on 16 vCPUs (Intel Xeon).", "r²SCAN single point with electric field gradients (10 atoms, 968 k-points): 44 s on 4 vCPUs (AMD EPYC).", "Together these used 11 vCPU-minutes."]}}